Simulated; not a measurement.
{"formula": "Mg5Pt6Ga", "space_group": "Immm", "property": "electric field gradients and quadrupole couplings", "method": {"name": "r²SCAN", "program": "dft", "known_error": "These runs use's own PAW data, which differ from the ground state's."}, "notes": ["The gradients are for atoms at rest. Vzz is the tensor's principal value of largest size. A coupling is the size of eQVzz/h, for the isotope's tabulated quadrupole moment Q (Stone, IAEA, INDC(NDS)-0833, 2021). A site's number counts its element's sites in the structure's order.", "Spin–orbit coupling is left out, which can move the gradients at and beside Pt. In our tests it moved some heavy elements' by next to nothing, and Bi's in Bi₂Se₃ by over half."], "caution": "Some of these results are doubtful; see the notes after them.", "structure": {"cell": {"a": 4.161, "b": 7.067, "c": 12.461}, "sites": [["Mg", "2a", 0, 0, 0], ["Mg", "4i", 0, 0, 0.3289], ["Mg", "4j", 0.5, 0, 0.1631], ["Pt", "4h", 0, 0.2363, 0.5], ["Pt", "8l", 0, 0.2565, 0.1649], ["Ga", "2d", 0.5, 0, 0.5]], "relaxed_in": "r²SCAN", "starting_structure": "a calculated one from the Alexandria database"}, "values": {"sites": {"Mg1": {"Vzz_1e21_V_per_m2": -0.43, "asymmetry": 0.6, "isotope": "25Mg", "quadrupole_coupling_size_MHz": 2.06, "highest_NQR_line_MHz": 0.583}, "Mg2": {"Vzz_1e21_V_per_m2": -0.83, "asymmetry": 0.12, "isotope": "25Mg", "quadrupole_coupling_size_MHz": 4.0, "highest_NQR_line_MHz": 1.2}, "Mg3": {"Vzz_1e21_V_per_m2": -0.67, "asymmetry": 0.03, "isotope": "25Mg", "quadrupole_coupling_size_MHz": 3.23, "highest_NQR_line_MHz": 0.97}, "Pt1": {"Vzz_1e21_V_per_m2": 17.9, "asymmetry": 0.11, "Vzz_axis": "along b"}, "Pt2": {"Vzz_1e21_V_per_m2": 18.8, "asymmetry": 0.07, "Vzz_axis": "along b"}, "Ga": {"Vzz_1e21_V_per_m2": -1.2, "asymmetry": 0.5, "isotope": "69Ga", "quadrupole_coupling_size_MHz": 4.96, "highest_NQR_line_MHz": 2.58}}}, "ground_state": {"method": "r²SCAN", "program": "dft", "energy_above_hull_meV_per_atom": 0, "magnetic_order": "none"}, "notes_on_the_results": {"notes": ["By Löwdin's projections in the DFT code, Pt1's d orbitals hold 9.28 electrons, and dxy + dx²−y² − (dxz + dyz)/2 − dz² is −0.07, with z along the axis of Vzz; Pt2's d orbitals hold 9.34 electrons, and dxy + dx²−y² − (dxz + dyz)/2 − dz² is −0.08, with z along the axis of Vzz. These counts move charge from anions to cations, so they compare only between sites with like neighbours, and to about 0.03 electron. A positive imbalance makes Vzz more positive, but uneven p orbitals, which aren't counted, often outweigh it.", "The gradient at Pt1 and Pt2 is what is left of large parts that cancel.", "At Mg1, Mg2, Mg3 and Ga, a coarser mesh of k-points may change the gradient by up to a quarter, or by 0.04 × 10²¹ V/m² where it is small.", "We haven't compared a gradient at Pt1 and Pt2 with measurement, so the known error doesn't cover it."]}, "run_times": {"this_property": ["r²SCAN single point with electric field gradients (12 atoms, 1,080 k-points): 4.4 min on 4 vCPUs (Intel Xeon).", "r²SCAN single point with electric field gradients on a coarser k-mesh as a check (12 atoms, 480 k-points): 28 s on 4 vCPUs (Intel Xeon).", "r²SCAN single point (12 atoms, 480 k-points): 41 s on 4 vCPUs (AMD EPYC).", "Together these used 22 vCPU-minutes."]}}